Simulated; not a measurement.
{"formula": "MnPS3", "space_group": "C2/m", "property": "relaxed structure and ground state", "method": {"name": "PBEsol", "program": "VASP 6.6.1", "in_general": "The crystal is relaxed with density functional theory in VASP, a plane-wave PAW code, using PBEsol, a GGA functional, with spin. DFT starts from a learned potential's guess (PET-MAD or PET-OMat) where that lies near the starting structure, and from the starting structure too where the guess goes far. A few collinear magnetic orders are tried wherever a moment survives, and the relaxation keeps the starting symmetry unless such an order lowers it. All this is at 0 K, for perfectly ordered crystals, without zero-point energy, spin–orbit coupling, a Hubbard U or long-range dispersion forces. VASP gives the energies, forces and stresses, and our own optimiser moves the atoms and the cell, with the stress corrected for the finite cutoff."}, "structure": {"cell": {"a": 5.948, "b": 10.31, "c": 6.862, "beta": 106.57}, "sites": [["Mn", "4g", 0, 0.1673, 0], ["P", "4i", 0.4447, 0, 0.8331], ["S", "4i", 0.2478, 0, 0.2421], ["S", "8j", 0.246, 0.3341, 0.2427]], "relaxed_in": "PBEsol", "starting_structure": "a calculated one from the Materials Project", "before_relaxation": {"space_group": "C2/m", "cell": {"a": 6.076, "b": 10.515, "c": 7.053, "beta": 106.48}, "sites": [["Mn", "4g", 0, 0.1668, 0], ["P", "4i", 0.4462, 0, 0.8378], ["S", "4i", 0.2564, 0, 0.2391], ["S", "8j", 0.2405, 0.3387, 0.2391]]}}, "values": {"volume_Å3_per_atom": 20.17, "density_g_per_cm3": 3.0, "formation_energy_eV_per_atom": -0.374, "band_gap_eV": 0.92, "least_direct_gap_eV": 1.04, "magnetic_order": "antiferromagnetic", "net_spin_moment_μB_per_formula_unit": 0.0, "largest_atomic_spin_moment_μB": 4.06}, "notes_on_the_results": {"notes": ["Relaxed MnPS₃: space group C2/m, 10 atoms in the primitive cell, 20.17 Å³ per atom, 3.00 g/cm³", "Neighbours: Mn has 6 S at 2.55 Å [MnS₆ octahedron, angles 85 to 95°]. P has 3 S at 2.04 Å and 1 P at 2.20 Å. S1 has 1 P at 2.04 Å and 2 Mn at 2.55 Å. S2 has 1 P at 2.04 Å and 2 Mn at 2.55 Å. The shortest Mn–Mn distance is 3.43 Å.", "The strongest bonds, judged by their lengths, form layers, and the shortest contact between those is P–S at 3.89 Å.", "Formation energy: −0.374 eV per atom, from α-Mn (space group I-43m, taken as ferrimagnetic, unlike the real metal), black P (space group Cmce; measured enthalpies usually start from red P or else from white P, which lies higher) and orthorhombic S₈ (space group Fddd).", "Magnetism: antiferromagnetic, with no net moment. Spins are opposed in all of the Mn–Mn pairs at 3.43 Å and in all at 3.45 Å. The spins form alternating (010) layers, 1.7 to 3.5 Å apart. The moments within atomic spheres, whose radii are about 0.4 of each atom's shortest bond and so grow with it, are Mn ±4.06 μB.", "This is the lowest state found from 12 collinear starts. On the structure relaxed from parallel spins, rougher runs with fewer k-points give the states these energies in meV per Mn, by the share of Mn–Mn pairs that are opposed: this order (all at 3.43 Å and 5/7 at 6.86 Å), −118; 1/3 at 3.43 Å and 4/7 at 6.86 Å, −72; 1/3 at 3.43 Å and 6/7 at 6.86 Å, −72; 1/3 at 3.43 Å and all at 6.86 Å, −71; parallel, 0. With each relaxed and with the full k-points, this state lies 117 meV per Mn below parallel spins. The list leaves out further states, from −70 up. In the list, the state at 0 is a metal.", "Band gap (PBEsol): 0.92 eV, indirect, from a point near k = (0.43, 0, −0.55) to a point near k = (0.64, 0, −0.35). The least direct gap is 1.04 eV, at a point near k = (0.56, 0, −0.58). Here k is in the reciprocal axes of the conventional cell."]}, "run_times": {"this_calculation": ["VASP, PBEsol single point, 6 runs (10 atoms, spin-polarised, light settings): from 46 s (3×3×3 k-mesh) to 88 s (144 k-points) on 16 vCPUs (AMD EPYC), summing to 7.4 min.", "VASP, PBEsol single point, 10 runs (20 atoms, spin-polarised, light settings): from 87 s (54 k-points) to 4.2 min (72 k-points) on 32 vCPUs, summing to 24 min.", "The learned potential PET-OMat, finite-difference Hessian to precondition DFT's relaxation, 5 runs (10 atoms): 11 to 13 s each on 4 vCPUs (AMD EPYC), summing to 59 s.", "VASP, PBEsol relaxation, 5 runs (10 atoms, spin-polarised): from 3.0 min (48 k-points, 5 steps) to 15 min (100 k-points, 11 steps) on 16 vCPUs, summing to 34 min.", "VASP, PBEsol single point with band energies (10 atoms, 100 k-points, bands at 281 k-points, spin-polarised): 5.3 min on 16 vCPUs (AMD EPYC).", "Together these used 25 vCPU-hours."]}}